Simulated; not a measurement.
{"formula": "Ti3MoGa2", "space_group": "Cmmm", "property": "relaxed structure and formation energy", "method": {"name": "r²SCAN", "program": "dft", "known_error": "On alloys and other crystals with few anions or none in our tests, it missed measured formation enthalpies by 0.05 eV per atom and volumes by 1.5% on average. Its competing phases and elements may have used any of our builds. Put on one zero, their energies agreed within 0.13 meV per atom in nine of ten, but about one magnetic run in fifty ended in another state."}, "notes": ["A learned potential took the relaxation's first steps, and DFT finished it. No distortion of lower symmetry was looked for, except any that an order of spins or orbitals brings, so the crystal may be unstable against one.", "The hull is built from a list of measured and predicted phases of these elements, in the same method. Most of those were relaxed by a learned potential and then loosely by DFT, which in a few left the potential's cell as it was.", "In our tests the cohesive energies of 22 transition metals missed by 0.4 eV per atom on average, and a compound carries its elements' errors in proportion.", "The states at the Fermi level are averaged over about 0.1 eV.", "A label such as Ti1 counts that element's sites, in the structure's order.", "The formation energy is relative to ω-Ti (lower in r²SCAN than its usual form), bcc Mo and α-Ga.", "Our list of phases has no other structure of this formula, so none was compared."], "values": {"formation_energy_eV_per_atom": -0.488, "energy_above_hull_meV_per_atom": 0, "cohesive_energy_eV_per_atom": 4.71, "band_gap_eV": 0.0, "states_at_fermi_level_per_eV_per_atom": 0.29, "unenhanced_sommerfeld_coefficient_mJ_per_K2_per_mol_of_atoms": 0.69, "density_g_per_cm3": 6.73, "volume_Å3_per_atom": 15.59, "magnetic_order": "none", "dimensions_of_bonding": 3, "is_polar": false, "nearest_neighbours_Å": {"Ti–Ga": 2.65, "Ti–Mo": 2.73}, "neighbours": {"Ti1": "4 Ga at 2.65 Å, 4 Mo at 2.73 Å and 6 Ti (4 at 3.05 and 2 at 3.37 Å)", "Ti2": "6 Ga (4 at 2.73 and 2 at 2.82 Å), 2 Mo at 2.74 Å and 6 Ti (2 at 3.03, 2 at 3.05 and 2 at 3.37 Å)", "Mo": "8 Ti (4 at 2.73 and 4 at 2.74 Å), 4 Ga at 2.96 Å and 2 Mo at 3.37 Å", "Ga": "8 Ti (2 at 2.65, 4 at 2.73 and 2 at 2.82 Å), 2 Mo at 2.96 Å and 2 Ga at 3.21 Å"}, "lowest_mixture_of_other_formulas": [{"formula": "Ti2MoGa", "space_group": "Cmcm", "share_of_atoms": 0.667, "formation_energy_eV_per_atom": -0.426, "structure_is_from": "our own calculations"}, {"formula": "TiGa", "space_group": "P4/mmm", "share_of_atoms": 0.333, "formation_energy_eV_per_atom": -0.527, "structure_is_from": "the Materials Project"}], "energy_above_that_mixture_meV_per_atom": -28}, "structure": {"cell": {"a": 4.291, "b": 12.94, "c": 3.369}, "sites": [["Ti", "2a", 0, 0, 0], ["Ti", "4i", 0, 0.3327, 0], ["Mo", "2c", 0.5, 0, 0.5], ["Ga", "4j", 0, 0.1577, 0.5]], "relaxed_in": "r²SCAN", "before_relaxation": {"source": "a calculated one from the Alexandria database", "space_group": "Cmmm", "cell": {"a": 4.308, "b": 12.991, "c": 3.39}, "sites": [["Ti", "2a", 0, 0, 0], ["Ti", "4i", 0, 0.333, 0], ["Mo", "2c", 0.5, 0, 0.5], ["Ga", "4j", 0, 0.1581, 0.5]]}}, "notes_on_the_results": {"notes": ["The relaxed crystal is itself among the listed phases, one from Alexandria.", "No lower state came from starting with parallel or opposed spins.", "It has no gap, as the valence and conduction bands overlap, by at least 0.68 eV."]}, "run_times": {"relaxation_and_ground_state": ["The learned potential PET-MAD, first guess at the structure, which DFT may not use (6 atoms): 9 s on 4 vCPUs (Intel Xeon).", "r²SCAN single point, 13 runs: from 5 s (6 atoms, 96 k-points, spin-polarised) to 33 s (12 atoms, 192 k-points, spin-polarised, light settings) on 4 vCPUs, summing to 3.1 min.", "r²SCAN relaxation (6 atoms, 384 k-points, 6 steps): 30 s on 4 vCPUs (Intel Xeon Platinum 8259CL).", "r²SCAN single point with band energies, 4 runs (6 atoms, 432 k-points): from 7 s (bands at 30 k-points) to 25 s (bands at 1,229 k-points) on 4 vCPUs (AMD EPYC), summing to 61 s.", "Together these used 19 vCPU-minutes."]}}